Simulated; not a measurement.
{"formula": "AlSb", "space_group": "F-43m", "property": "an insulator's optical gap, which is its quasiparticle gap less the exciton's binding", "method": {"name": "G₀W₀ with the Wannier–Mott model, starting from the crystal as relaxed in r²SCAN+rVV10", "program": "dft", "as_run": ["Optical gap by G₀W₀, with the Wannier–Mott model in place of the Bethe–Salpeter equation, in the DFT code, from r²SCAN's states on its structure from r²SCAN+rVV10. Spin–orbit coupling, phonons and the ions' screening are left out."], "by_quantity": ["optical gap: G₀W₀ and the Wannier–Mott model, for the lowest exciton, which may be dark or indirect; estimated for the indirect exciton, with the direct one at 2.51 eV, and with the binding by the Wannier–Mott model"], "in_general": "The lowest singlet exciton's binding energy is taken off G₀W₀'s gap from r²SCAN, which copper can make 1 eV too low. Spin–orbit coupling, phonons and the ions' screening are left out. The result missed 45 measured optical gaps above 3 eV by 0.4 eV on average, against HSE06's 0.8. It was 0.3 eV too high in d⁰ and f⁰ oxides under 5 eV, probably partly because our basis is incomplete, and averaged 0.3 too low above 5 eV. The DFT code calculates the quasiparticle levels and solves the equation. Our own scripts extrapolate both in k-points and basis, subtract the binding from the gap, and use the Wannier–Mott formula for an exciton that is too wide.", "caveats": ["No parameter was fitted to measurement, but r²SCAN is G₀W₀'s usual start here because it came nearest to measured gaps in tests, which may have included this crystal."]}, "notes": ["Optical gap by G₀W₀, with the Wannier–Mott model in place of the Bethe–Salpeter equation, in the DFT code, from r²SCAN's states on its structure from r²SCAN+rVV10. Spin–orbit coupling, phonons and the ions' screening are left out."], "structure": {"cell": {"a": 6.159}, "sites": [["Al", "4a", 0, 0, 0], ["Sb", "4c", 0.25, 0.25, 0.25]], "relaxed_in": "r²SCAN+rVV10", "starting_structure": "a measured one from the Crystallography Open Database"}, "values": {"optical_gap_by_G₀W₀_and_the_Wannier–Mott_model_in_eV": "1.98 (estimated for the indirect exciton, with the direct one at 2.51 eV, and with the binding by the Wannier–Mott model)", "energy_of_the_lowest_direct_exciton_by_G₀W₀_and_the_Wannier–Mott_model_in_eV": 2.51, "excess_of_the_least_direct_gap_over_the_band_gap_by_G₀W₀_before_the_exciton_in_eV": 0.53, "binding_energy_of_the_exciton_that_the_optical_gap_counts_in_eV": "0.01 (by the Wannier–Mott model)", "band_gap_by_G₀W₀_before_the_exciton_in_eV": 1.99, "is_found_to_have_a_dark_or_weak_lowest_exciton_with_no_bright_line_within_0.4_eV_(counted_as_no_if_its_brightness_isn't_calculated)": false}, "notes_on_the_results": {"notes": ["Band gap by G₀W₀: 1.99 eV, indirect, from Γ to X. The least direct gap is 2.52 eV, at Γ.", "The bands' curvature at r²SCAN's least direct gap suggests an exciton with a radius of 73 Å, too wide for the equation's k-meshes, so the equation wasn't tried. The Wannier–Mott model stands in, with r²SCAN's masses and an electronic permittivity of 10.15 by perturbation theory. It gives a binding energy of 0.01 eV. The exciton's brightness isn't calculated.", "Optical gap: 1.98 eV, with a numerical error of about 0.05 eV. That is an estimate of the indirect exciton's energy. Only the direct exciton is calculated, which lies at 2.51 eV, and the indirect one is taken to be bound as strongly. Light makes an indirect exciton only with a phonon, so absorption begins weakly.", "Spin–orbit coupling narrows r²SCAN's gap by 0.21 eV, which isn't included."], "on_the_method": {"caveats": ["The bands' curvature at r²SCAN's least direct gap suggests an exciton with a radius of 73 Å, too wide for the equation's k-meshes, so the equation wasn't tried. The Wannier–Mott model stands in, with r²SCAN's masses and an electronic permittivity of 10.15 by perturbation theory. It gives a binding energy of 0.01 eV.", "Optical gap: 1.98 eV, with a numerical error of about 0.05 eV. That is an estimate of the indirect exciton's energy."], "uncertainty_of_the_calculation": {"optical gap": "0.05 eV"}}}, "run_times": {"this_calculation": ["G₀W₀@r²SCAN quasiparticle energies with their ground state, 6 runs (2 atoms): from 2 s (2×2×2 k-mesh, 142 bands, 100 eV screening cutoff) to 3.9 min (2×2×2 k-mesh, 1,965 bands, 600 eV screening cutoff) on 4 vCPUs (Intel Xeon), summing to 8.9 min.", "r²SCAN+rVV10 single point with band energies (2 atoms, 6×6×6 k-mesh, bands at 10 k-points): 2 s on 4 vCPUs (Intel Xeon).", "r²SCAN single point, 2 runs (2 atoms): 1 s (6×6×6 k-mesh) and 1 s (9×9×9 k-mesh) on 4 vCPUs (Intel Xeon).", "r²SCAN single point with band energies, 4 runs (2 atoms): from 1 s (6×6×6 k-mesh, bands at 1 k-point) to 3 s (9×9×9 k-mesh, bands at 53 k-points) on 4 vCPUs (Intel Xeon), summing to 8 s.", "r²SCAN DFPT permittivity and Born charges with their ground state (2 atoms, 7×7×7 k-mesh, 8×8×8 k-mesh for the field's response in a reduced basis, 12×12×12 k-mesh for the sum of the electric susceptibility): 21 s on 4 vCPUs (Intel Xeon).", "r²SCAN+SOC single point with band energies (2 atoms, 6×6×6 k-mesh, with a search for the band edges over many further k-points): 7 s on 4 vCPUs (Intel Xeon).", "Together these used 38 vCPU-minutes."]}}